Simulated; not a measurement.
{"formula": "Sn5Se6", "space_group": "C2/m", "property": "plasma frequency and Fermi velocity", "method": {"name": "r²SCAN+rVV10", "program": "The DFT code and BoltzTraP2 26.3.1", "known_error": "In our tests on 28 metals, its plasma frequencies missed the measured ones by 13% in the median and were mostly too high, most of all in the magnets Fe and FeSn, at 1.7 and 2.6 times the measured."}, "notes": ["BoltzTraP2 interpolated the bands from 595 irreducible k-points. The sums over the Fermi surface are at 300 K, without spin–orbit coupling. The plasma frequency is Drude's, unscreened. All electrons are taken to have one mean free path λ, which isn't calculated. Correlations that make electrons heavier are left out."], "values": {"plasma_frequency_eV": 2.75, "rms_fermi_velocity_1e5_m_per_s": 4.88, "resistivity_times_mean_free_path_1e-16_ohm_m2": 33.8, "lowest_plasma_frequency_eV": 2.53, "highest_plasma_frequency_eV": 2.92, "resistivity_times_mean_free_path_along_best_axis_1e-16_ohm_m2": 29.9, "resistivity_times_mean_free_path_along_worst_axis_1e-16_ohm_m2": 42.3}, "structure": {"cell": {"a": 7.129, "b": 12.369, "c": 7.149, "beta": 109.3}, "sites": [["Sn", "2a", 0, 0, 0], ["Sn", "4g", 0, 0.3315, 0], ["Sn", "4h", 0, 0.1633, 0.5], ["Se", "4i", 0.2437, 0, 0.7411], ["Se", "8j", 0.2459, 0.1696, 0.2474]], "relaxed_in": "r²SCAN+rVV10", "starting_structure": "a calculated one from the Alexandria database"}, "ground_state": {"method": "r²SCAN+rVV10", "program": "dft", "energy_above_hull_meV_per_atom": 46, "magnetic_order": "none"}, "notes_on_the_results": {"notes": ["The plasma frequency is 2.92 eV at 13° from c, 2.80 at 13° from the normal to the bc plane and 2.53 along b, with a root mean square of 2.75.", "The resistivity times λ is 29.9 × 10⁻¹⁶ Ω m² at 17° from c, 31.5 at 17° from the normal to the bc plane and 42.3 along b, with a harmonic mean of 33.8."]}, "run_times": {"this_property": ["r²SCAN+rVV10 single point with band energies, 5 runs (11 atoms, 180 k-points): from 24 s (bands at 88 k-points) to 93 s (bands at 320 k-points) on 16 vCPUs, summing to 4.2 min.", "BoltzTraP2, band interpolation and Boltzmann transport, 3 runs (11 atoms, 4 bands): from 4 s (88 irreducible k-points) to 4 s (595 irreducible k-points) on 4 vCPUs (AMD EPYC), summing to 12 s.", "Together these used 69 vCPU-minutes."]}}